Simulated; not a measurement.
{"step": "Si–H + HF → Si–F + H₂", "site": "a dangling bond on Si, backed by two O and one Si", "place": "0.9 Å into the amorphous SiO₂ from interface 1, Si(001) under SiO₂", "stack": "SiO₂ on Si(001) (model 2)", "series": ["a molecule that takes the H off one passivated site (at H134, a dangling bond on Si, backed by two O and one Si) in a stack of SiO₂ on Si(001) (model 2), by the molecule", "the step X–H + HF → X–F + H₂ (X is the site's own atom), at the dangling bonds in a stack of SiO₂ on Si(001) (model 2)"], "model": "The clean cell has 257 atoms and is 12.2 × 12.2 Å in the plane. It repeats 18 Å of Si and 12 Å of amorphous SiO₂, with no vacuum. In the plane the Si has r²SCAN's lattice constant (a = 5.444 Å). The film is one small, fully bonded network of about 2.2 g/cm³, which stands in for the glass. The channel's atoms with one, two and three bonds to O number 5, 4 and 3 at interface 1, and 3, 4 and 5 at interface 2. The cell is one of 48 networks that were annealed by switching bonds under a model of springs, with six H atoms on chosen sorts of site. The learned potential PET-MAD relaxed the lowest, and r²SCAN chose among eight for a low energy, a clean gap, a small field in the channel and a usual density. The cell was aged until 47 anneals and pushes with PET-MAD proposed nothing that r²SCAN put 0.01 eV lower. r²SCAN then relaxed its atoms and its period. A real interface has many local structures, and this is only one.", "method": "Plane-wave PAW DFT in our DFT code, with waves that fade out about a cutoff of 510 eV and end at 561, the one k-point (¼, ¼, ¼) and 0.01 eV of Gaussian smearing. A model of springs sketched routes for this step, with its possible partners and the sides from which they meet. A learned potential followed those, and proposed 2 routes. The meta-GGA r²SCAN took a single point at each one's top, and relaxed the ends of each, with all atoms free in a fixed lattice. It ran a climbing-image nudged elastic band of five inner images on 2 of them, and the one with about the lowest top is given, with a preference for the named bonds and for low ends. The screened hybrid HSE06 then relaxed that route's ends and band again. The values in the double range-separated hybrid HISS are single points on HSE06's structures. The values in r²SCAN+rVV10 and the GGA RPBE are single points on r²SCAN's structures. The periodic images of each stage's fitted dipole are removed by this study's own model of layered dielectrics. Every functional's start, top and end were solved with a search for lower electronic states. This is one step at one site of one model, and another mechanism can be lower. The energies have no vibrations, tunnelling or temperature.", "known_errors": "Against 10 measured activation energies of H₂'s reaction with dangling bonds and of the H's loss, with zero-point terms, HSE06 was 0.35 eV off on average (16% of their size). That missed our marks, but beat predicting no change between like cases. The others' mean misses were: HISS 0.36 eV (17%), r²SCAN 0.39 eV (18%). At the Si and Ge of a channel, its barriers counted from H₂ in the gas were on average 0.33 eV too low (21%), and its energies to free an H atom 0.48 eV too high (18%). Some of the measured barriers count from H₂ dissolved in the oxide, which could move that first error by 0.1 eV (6%) either way. Those are all in Si, SiGe, SiC or SiO₂, and no other material's, passivant's or step's energy was checked. In 162 cases drawn at random, a wider search from another seed found a top over 0.1 eV lower in r²SCAN for 11, by up to 1.05 eV (65% of its barrier). In 124 cases, VASP's r²SCAN barrier on the same structures differed by 0.01 eV on average (0.9%). A site alone was relaxed once from the clean stack's structure, with no search for lower forms. ", "notes": ["In r²SCAN another route's start, with the reactants placed otherwise, lies 0.21 eV under this one's, so the barrier from there is that much higher."], "conventions": "The reaction energy is the end's less the start's. Each is this route's own local minimum, with the reactants or the products side by side, and their lowest form can lie well under it. Atoms keep their numbers in the clean stack, but for added ones and the site's own H, which follow those, and z runs across the layers. Each near atom is given in one periodic image, so a bond may cross the cell's edge. An IAO charge is an atom's charge in our DFT code's intrinsic atomic orbitals.", "bonds_in_HSE06": {"broken": ["Si133–H258", "F259–H260"], "formed": ["Si133–F259", "H258–H260"]}, "barrier_eV": {"HSE06": 1.3, "HISS": 1.38, "r²SCAN": 1.14, "r²SCAN+rVV10": 1.12, "RPBE": 1.26}, "reverse_barrier_eV": {"HSE06": 2.66, "HISS": 2.79, "r²SCAN": 2.6, "r²SCAN+rVV10": 2.58, "RPBE": 2.64}, "reaction_energy_eV": {"HSE06": -1.36, "HISS": -1.41, "r²SCAN": -1.46, "r²SCAN+rVV10": -1.46, "RPBE": -1.38}, "eV over the neutral passivated site alone and HF in the gas": {"start": {"HSE06": 0.12, "HISS": 0.1, "r²SCAN": -0.04, "r²SCAN+rVV10": -0.18, "RPBE": 0.34}, "top": {"HSE06": 1.42, "HISS": 1.47, "r²SCAN": 1.1, "r²SCAN+rVV10": 0.94, "RPBE": 1.61}, "end": {"HSE06": -1.24, "HISS": -1.31, "r²SCAN": -1.5, "r²SCAN+rVV10": -1.64, "RPBE": -1.03}}, "eV over the neutral passivated site alone and H₂ in the gas": {"start": {"HSE06": 1.37, "HISS": 1.41, "r²SCAN": 1.43, "r²SCAN+rVV10": 1.34, "RPBE": 1.51}, "top": {"HSE06": 2.68, "HISS": 2.79, "r²SCAN": 2.57, "r²SCAN+rVV10": 2.46, "RPBE": 2.78}, "end": {"HSE06": 0.02, "HISS": 0.0, "r²SCAN": -0.03, "r²SCAN+rVV10": -0.12, "RPBE": 0.14}}, "reaction_energy_between_the_separated_parts_eV": {"HSE06": -1.26, "HISS": -1.32, "r²SCAN": -1.47, "r²SCAN+rVV10": -1.52, "RPBE": -1.17}, "agreement_of_the_functionals": {"spread_of_the_barrier": "0.26 eV, or 20% of HSE06's barrier", "all_give_the_reaction_energy_one_sign": true}, "paths": {"HSE06": {"distance_along_it_angstrom": [0.0, 1.36, 2.77, 4.08, 5.44, 6.63, 8.04], "uncorrected_energy_eV": [0.0, 0.26, 1.3, -0.34, -1.15, -1.3, -1.36], "lengths_angstrom": {"Si133–H258": [1.49, 1.49, 1.71, 2.59, 3.36, 3.79, 4.02], "Si133–F259": [3.45, 3.02, 2.13, 1.64, 1.61, 1.6, 1.6], "H258–H260": [1.48, 1.39, 0.9, 0.74, 0.74, 0.74, 0.74], "F259–H260": [0.93, 0.93, 1.27, 1.94, 2.14, 2.37, 2.95]}}, "r²SCAN": {"distance_along_it_angstrom": [0.0, 1.4, 2.63, 4.36, 5.9, 7.83, 9.45], "uncorrected_energy_eV": [0.0, 0.27, 1.14, -0.86, -1.37, -1.45, -1.46], "lengths_angstrom": {"Si133–H258": [1.49, 1.51, 1.72, 2.87, 3.67, 3.91, 5.2], "Si133–F259": [3.44, 2.95, 2.17, 1.63, 1.6, 1.6, 1.6], "H258–H260": [1.47, 1.32, 0.9, 0.74, 0.74, 0.74, 0.74], "F259–H260": [0.94, 0.95, 1.29, 2.03, 2.27, 2.98, 3.82]}}}, "hydrogen's_vibrations_in_r²SCAN": {"moving_atoms_with_all_others_held": ["H258", "H260"], "harmonic_modes_per_cm": {"start": [344, 409, 793, 962, 2144, 3627], "top": ["600i", 449, 1072, 1091, 1616, 2488], "end": [69, 192, 214, 223, 295, 4414]}, "zero_point_energy_to_add_eV": {"barrier": {"H": -0.097, "D": -0.069}, "reverse_barrier": {"H": 0.081, "D": 0.057}, "reaction_energy": {"H": -0.178, "D": -0.126}}}, "rates": {"about": "Estimates as (kT/h) exp(−barrier/kT), with any zero-point term above, and with no entropy or tunnelling. They are for atoms that already lie as at that end, so the supply of a reactant isn't in them. A barrier under 0.15 eV has none, nor has a path with no top between its ends, or an end that is held or that lies over a dip. The isotope ratio is from the harmonic partition functions of the modes above. An error of 0.1 eV is a factor of 18 at 125 °C, and of 6 at 400 °C.", "forward at 125 °C": {"log10_per_second": {"HSE06": -2.3, "HISS": -3.3, "r²SCAN": -0.3, "r²SCAN+rVV10": 0.0, "RPBE": -1.8}, "spread_in_decades": 3.3, "rate_over_that_with_D_for_every_moving_H": 2.9}, "forward at 400 °C": {"log10_per_second": {"HSE06": 4.1, "HISS": 3.5, "r²SCAN": 5.3, "r²SCAN+rVV10": 5.5, "RPBE": 4.4}, "spread_in_decades": 2.0, "rate_over_that_with_D_for_every_moving_H": 2.1}, "reverse at 125 °C": {"log10_per_second": {"HSE06": -21.8, "HISS": -23.4, "r²SCAN": -21.0, "r²SCAN+rVV10": -20.8, "RPBE": -21.5}, "spread_in_decades": 2.6, "rate_over_that_with_D_for_every_moving_H": 1.4}, "reverse at 400 °C": {"log10_per_second": {"HSE06": -7.4, "HISS": -8.3, "r²SCAN": -6.9, "r²SCAN+rVV10": -6.8, "RPBE": -7.2}, "spread_in_decades": 1.5, "rate_over_that_with_D_for_every_moving_H": 1.7}}, "electrons_in_HSE06": {"gap of Si, eV": 1.13, "start": {"iao_charges": {"H258": -0.21, "F259": -0.49, "H260": 0.47, "Si133": 1.21}}, "top": {"iao_charges": {"H258": -0.1, "F259": -0.57, "H260": 0.26, "Si133": 1.33}}, "end": {"iao_charges": {"H258": -0.01, "F259": -0.55, "H260": 0.01, "Si133": 1.52}}}, "ends_in_HSE06": {"start": [{"atom": "H258", "bonds_angstrom": {"Si133": 1.486}}, {"atom": "F259", "bonds_angstrom": {"H260": 0.929}}, {"atom": "H260", "bonds_angstrom": {"F259": 0.929}}, {"atom": "Si133", "bonds_angstrom": {"H258": 1.486, "O234": 1.627, "O215": 1.644, "Si126": 2.434}, "bond_angles_degrees": [99.6, 102.0, 107.0, 110.9, 115.6, 119.2]}], "end": [{"atom": "H258", "bonds_angstrom": {"H260": 0.744}}, {"atom": "F259", "bonds_angstrom": {"Si133": 1.596}}, {"atom": "H260", "bonds_angstrom": {"H258": 0.744}}, {"atom": "Si133", "bonds_angstrom": {"F259": 1.596, "O234": 1.627, "O215": 1.632, "Si126": 2.441}, "bond_angles_degrees": [101.9, 103.0, 105.2, 110.4, 116.8, 117.2]}]}, "near_atoms_in_HSE06_angstrom": {"start": {"H260": [-0.23, -0.01, 0.94], "H258": [0.54, -0.01, -0.33], "F259": [-0.89, -0.21, 1.57], "Si133": [0.51, -0.92, -1.5], "O244": [0.17, 2.39, -0.48], "O234": [-0.58, -2.08, -1.18], "O215": [2.04, -1.53, -1.49], "Si146": [-0.87, 2.29, -1.73], "Si126": [-0.12, 0.67, -3.24], "Si9": [-1.47, -2.92, -0.09], "O243": [-2.83, -2.09, 0.22], "O211": [3.02, 0.83, -1.57], "Si140": [1.24, 3.33, 0.27], "O246": [-0.55, -3.33, 1.19], "O197": [-2.37, 2.4, 1.48], "Si153": [3.41, -0.69, -1.27], "O233": [-3.68, 0.4, 0.44], "Si162": [-3.24, 1.93, 0.22], "H141": [1.06, 3.21, 1.72], "O225": [4.09, -0.73, 0.18], "O203": [-0.54, -0.45, 4.3], "O250": [1.33, 1.31, 4.05], "O245": [-1.16, 2.06, 3.87], "Si158": [-0.15, 1.07, 4.63], "O240": [3.83, 1.41, 3.07], "O256": [1.01, -2.65, -4.33], "O216": [1.38, -4.11, 2.84], "Si170": [5.32, -1.45, 0.96], "O207": [4.84, -2.98, 1.08], "O222": [5.4, -0.69, 2.4]}, "top, those over 0.1 Å from the start": {"H260": [0.0, 0.0, 0.0], "H258": [0.86, -0.28, 0.04], "F259": [-1.15, 0.09, -0.52], "O234": [-0.47, -2.26, -1.16], "O233": [-3.71, 0.48, 0.36]}, "end, those over 0.1 Å from the start": {"H260": [1.48, -1.13, 2.34], "H258": [2.2, -1.14, 2.15], "F259": [0.13, -0.17, -0.1], "Si133": [0.42, -0.98, -1.45], "O234": [-0.59, -2.25, -1.29], "O215": [1.97, -1.46, -1.34]}}, "other_routes_in_r²SCAN": ["Its top lies 0.08 eV over the given one's."], "run_times": ["r²SCAN relaxation in our DFT code (257 atoms): 65 s on 16 vCPUs (AMD EPYC).", "r²SCAN single point with a search for lower states in our DFT code, 5 runs (257 to 259 atoms): 110 to 125 s each on 16 vCPUs (AMD EPYC).", "sketches of the reaction's routes from a model of springs: 4 s on 2 vCPUs (AMD EPYC).", "searches for saddles and their ends with a learned potential, and not DFT (259 atoms): 151 s on one shared H100.", "r²SCAN single point in our DFT code, 2 runs (259 atoms): 34 to 38 s each on 16 vCPUs (AMD EPYC).", "r²SCAN relaxation of a reaction's end in our DFT code, 5 runs (257 to 259 atoms): 67 to 483 s each on 16 vCPUs (AMD EPYC, Intel Xeon).", "r²SCAN elastic band in our DFT code, 2 runs (259 atoms): 1,176 to 1,541 s each on 16 vCPUs (AMD EPYC).", "HSE06 relaxation in our DFT code (257 atoms): 22 s on one H200.", "HSE06 single point with a search for lower states in our DFT code, 2 runs (257 atoms): 37 s each on one H200.", "HSE06 relaxation of a reaction's end in our DFT code, 2 runs (259 atoms): 414 to 720 s each on 16 vCPUs (AMD EPYC, Intel Xeon).", "HSE06 elastic band in our DFT code (259 atoms): 4,553 s on 32 vCPUs (AMD EPYC 9755).", "HSE06 single point with a search for lower states in our DFT code, 3 runs (259 atoms): 1,096 to 1,545 s each on 32 vCPUs (AMD EPYC 9755, Intel Xeon).", "HSE06 relaxation of a reaction's end in our DFT code (257 atoms): 14 s on one H200.", "HISS single point with a search for lower states in our DFT code, 3 runs (259 atoms): 1,318 to 1,705 s each on 32 vCPUs (AMD EPYC 9755, Intel Xeon).", "HISS single point with a search for lower states in our DFT code, 2 runs (257 atoms): 46 to 47 s each on one H200.", "RPBE single point with a search for lower states in our DFT code, 5 runs (257 to 259 atoms): 81 to 102 s each on 16 vCPUs (AMD EPYC, Intel Xeon).", "r²SCAN+rVV10 single point with a search for lower states in our DFT code, 5 runs (257 to 259 atoms): 100 to 292 s each on 16 vCPUs (AMD EPYC, Intel Xeon).", "r²SCAN displacements of hydrogen in our DFT code, 3 runs (259 atoms): 363 to 584 s each on 16 vCPUs (Intel Xeon)."]}